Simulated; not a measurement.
{"series": "The residual resistivity of NiSi (MnP type) with Hf on sites of Si", "what_changes": "their number", "about": "These values are gathered from the members' own records, and the series may have further members that aren't given here. A pair of members is compared in the methods that have both. The methods disagree on it if two put it in opposite orders, each by more than any stated margin, and it's otherwise too close to tell if one is within that margin. Signs are counted likewise. A percentage is null where the mean size is within the margin. Agreement between methods doesn't show that they're right.", "quantities": [{"quantity": "the residual resistivity, in µΩ·cm", "methods_and_checks": ["The Kubo–Greenwood formula on plane-wave DFT in VASP, with our own extrapolation from an added scattering rate η to none, in three random supercells of about 200 sites, with their atoms at rest after relaxations by a learned potential and then PBEsol. The cells' scatter leaves a value unsure by several per cent or more, in all the methods alike, so close members' order is unsure. We didn't calculate whether a crystal would hold so much disorder. We compared about 680 of our results with about 3 defects for each 100 sites, in PBEsol, with the dilute limit by another method and program, which they needn't match exactly. In hosts with ample carriers, about 530 defects with no spin gave a median of 0.99 times that limit, with four fifths between 0.78 and 1.22 times, and all between 0.3 and 2.5. Another 70 weak scatterers, whose limit is under 5 µΩ·cm, gave 0.8 to 2.3 times, and 34 that were run with spin 0.2 to 1.9. In semimetals and other hosts with few carriers, 46 gave 0.1 to 3.3 times. That leaves out the cases that we call unresolved and ten whose guests lay in another place, and no larger amount was compared. The functionals share these errors, so their spread is no bound on them. This method narrowly passed its lab check on crystals. r²SCAN (or PBEsol, for three with moments) was off by a factor of 1.32 on average, where our limit for passing is 1.35, against the measured residual resistivities of 21 crystals with 2 to 26% of vacancies or solutes. It gave 0.6 to 1.3 times the measured value, but 3.5 times for one nitride whose perfect crystal is unstable. It put in the right order all ten pairs that differ only in amount, and whose measured values differ by over 20%. None had interstitials or exchanged atoms, and none was of NiAl, TiN, Ru, Mo, Rh or Ir."], "members": [{"member": "3.1 for each 100 of all its sites, which is 6% of its Si sites", "note": "In r²SCAN the cells differ so much that the value is over 15% unsure. In the relaxation up to 3 of a cell's atoms on sites moved by over 0.6 Å, so many of its defects may have changed their form, and the name says only how they began.", "r²SCAN": 63.6, "PBEsol": 63.3, "LDA": 63.8}, {"member": "12.0 for each 100 of all its sites, which is 24% of its Si sites", "note": "In the relaxation up to 62% of a cell's atoms on sites moved by over 0.6 Å, so the lattice has partly rebuilt itself, and the name says only how it began. A cell changed its shape by 13%, which a film's surroundings might not allow. A relaxation stopped early, with forces of up to 0.37 eV/Å and pressures of up to 1.8 GPa.", "r²SCAN": 211.0, "PBEsol": 201.0, "LDA": 198.0}], "agreement": {"margin": 2.0, "all methods": {"on_each_member's_sign": {"agree": 2, "disagree": 0}, "on_each_pair's_order": {"agree": 1, "disagree": 0}}, "PBEsol against r²SCAN": {"on_each_member's_sign": {"agree": 2, "disagree": 0}, "on_each_pair's_order": {"agree": 1, "disagree": 0}, "mean_difference": -5.15, "mean_absolute_difference_as_percent_of_the_mean_size": 3.8, "mean_absolute_difference_in_changes_between_members_as_percent_of_their_mean_size": 6.6}, "LDA against r²SCAN": {"on_each_member's_sign": {"agree": 2, "disagree": 0}, "on_each_pair's_order": {"agree": 1, "disagree": 0}, "mean_difference": -6.4, "mean_absolute_difference_as_percent_of_the_mean_size": 4.8, "mean_absolute_difference_in_changes_between_members_as_percent_of_their_mean_size": 9.0}}}]}